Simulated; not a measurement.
{"step": "SiCl3OCH3* → SiCl2OCH3* + Cl*", "face": "ZrSi₂(021)", "about": "Part of a network of reactions for the thermal atomic layer deposition of ZrSi2 on itself. The slab was cut from the crystal at rev-vdW-DF2's lattice (a = 3.698, b = 14.789, c = 3.674 Å), and is 8.9 Å thick, with its lowest 56% of atoms held and Si outermost. In rev-vdW-DF2 it had the lowest surface energy, by only 2.8%, of 36 endings of 9 low-index faces that aren't polar, each in its smallest cell, at chemical potentials midway between those of the film's equilibria with its two neighbouring solids. In rev-vdW-DF2's tests of this slab with Cl, CO and an adatom, a finer k-mesh than the energies' moved an energy of adsorption by up to 0.02 eV (1.3%), a wider cell (where the site was the same) by 0.03 eV (2.3%), and more held layers by 0.10 eV (7.1%), where the percentages are of those energies' mean size. By rev-vdW-DF2's static energies this ending would take up more Si even at the film's Si-poor limit, so a lone fragment here binds to a face that would probably be partly covered.", "method": "Plane-wave PAW DFT in our DFT code. rev-vdW-DF2 made the structures and vibrations, from starts that learned potentials proposed, and r²SCAN+rVV10, optB88-vdW and RPBE are single points on those structures. optB88-vdW is close kin to rev-vdW-DF2, so their agreement shows little, and RPBE has no dispersion, so it binds large fragments too weakly. A star marks what is adsorbed. Each fragment is alone in its cell on a clean face, where a film that grows is crowded and rough. Energies are electronic, with no zero-point energy unless they say so. The slab is Zr18Si36, with its lowest 30 atoms held, in a cell of 0.92 nm² by 27.5 Å, with a dipole correction. Its k-mesh is 2×2 shifted for structures and 3×3 for energies, which are extrapolated from a Gaussian smearing of 0.2 eV. Each energy had a search for lower electronic states. rev-vdW-DF2's also tested for a magnet, and the other methods have spin only where it found one. Wavenumbers are with the slab held still, so by the reduced mass the stretch of a bond to one of its atoms is too low, by up to about half where that atom is much the lighter. Reactants and products are each at their lowest found, and apart, from runs that aren't among those timed here. For a metal complex that any cycle doses, a whole silane, H2, O2, O3 and N2O, that is only among the forms in which it lands from the gas. Free molecules and solids were relaxed in rev-vdW-DF2 too, in cells and meshes of their own, and each method has one cutoff for them and the slab. Atoms count as bonded within 1.22 times the sum of their covalent radii plus 0.1 Å, and hollows of different stacking aren't told apart.", "search": "The learned potential PET-MAD began 18 scans and 40 guesses with the bonds half made, and refined the lowest, which it also tried at 24 other places. Another learned potential climbed from 32 copies of the lowest tops. DFT tried 2 of the lowest paths, and a lower one may exist. Moves between sites and conformers are taken to be faster than the step. One calculator jumped between all these structures, which is the likely cause of any warning on its trajectory's energy.", "known_errors": ["Against 15 barriers of small molecules on Ru, Rh, Ir and NiAl, derived from measurements (three are those of functionals that match molecular beams, one of them RPBE), the mean absolute error was 0.41 eV (46% of the mean size) in rev-vdW-DF2, 0.50 (55%) in r²SCAN+rVV10, 0.35 (39%) in optB88-vdW and 0.16 (18%) in RPBE. On average rev-vdW-DF2 put the 7 from the gas 0.56 eV (77%) too low, the 5 splittings on the surface 0.29 eV (31%) too low and the 3 recombinations 0.28 eV (22%) too high. In rev-vdW-DF2, 29 differences between them of over 0.2 eV (0.87 on average) were 58% off, and 86% had the right sign. So rev-vdW-DF2 missed our pass mark (0.2 eV and 25%, with differences under 50% off and 85% right in sign). RPBE met it. Trends between faces are barely tested. No measured case had a halogen, a precursor or a large ligand, or was on Mo or a silicide.", "A random 162 steps were searched again on PET-MAD alone, about three times as hard and from another seed. In rev-vdW-DF2 its top was over 0.1 eV lower (about 14% of a typical barrier) in 24, and that much higher in 11. Only 10 of the lower ones were converged saddles that lead to the products, and those were at most 0.5 eV lower.", "As a test of the program alone, VASP made r²SCAN+rVV10 single points on the same structures for 1099 steps of smaller fragments without spin. Its barriers differed from our DFT code's by a mean 0.004 eV (0.6% of their mean size), and by at most 0.03."], "outcome": "The top is a saddle that was converged on DFT's forces, with a negative curvature along its mode. DFT relaxations from its two sides gave the structures before and after it. Those could stop at 0.05 eV/Å, so either may be a shelf and no true minimum. The saddle's mode hardly changes the reacting Si–Cl distance, so it's mainly another motion, such as a turn, a slide or an approach to the slab.", "top_above_the_reactants_eV": {"rev-vdW-DF2": 0.19, "r²SCAN+rVV10": 0.25, "optB88-vdW": 0.25, "RPBE": 0.71, "range": "0.52 eV, 149% of their mean size (0.06 eV without RPBE)"}, "top_above_the_free_molecule_eV": {"rev-vdW-DF2": -0.27, "r²SCAN+rVV10": -0.22, "optB88-vdW": -0.33, "RPBE": 0.96, "range": "1.29 eV, 290% of their mean size (0.11 eV without RPBE)", "signs": "differ, but only by RPBE's"}, "reaction_energy_eV": {"rev-vdW-DF2": -1.87, "r²SCAN+rVV10": -1.98, "optB88-vdW": -1.79, "RPBE": -1.23, "range": "0.75 eV, 44% of their mean size (0.19 eV without RPBE)", "signs": "agree"}, "rates": {"about": "By transition-state theory, at kT/h over the highest in free energy of the top and the two sides, with no tunnelling, diffusion or count of equivalent paths. Where two fragments meet, a constant is per site, and is to be multiplied by both coverages. The adsorbate's atoms vibrate harmonically on a rigid slab, with imaginary modes and those under 50 cm⁻¹ raised to that, which understates the entropy of what is loosely bound.", "°C": [200, 300, 400], "forward": {"rev-vdW-DF2_zero_point_change_to_the_top_eV": -0.01, "rev-vdW-DF2_prefactor_over_the_top_at_300_°C_per_s": "2.1e+11", "log10_rate_constant_per_s": {"rev-vdW-DF2": [9.4, 9.8, 10.0], "r²SCAN+rVV10": [8.8, 9.2, 9.5], "optB88-vdW": [8.8, 9.2, 9.5], "RPBE": [3.8, 5.1, 6.1], "range": [5.6, 4.7, 3.9], "range_without_RPBE": [0.6, 0.6, 0.5]}}, "backward": {"rev-vdW-DF2_zero_point_change_to_the_top_eV": 0.0, "rev-vdW-DF2_prefactor_over_the_top_at_300_°C_per_s": "2.3e+12", "log10_rate_constant_per_s": {"rev-vdW-DF2": [-9.6, -5.7, -3.1], "r²SCAN+rVV10": [-11.4, -7.2, -4.3], "optB88-vdW": [-9.3, -5.5, -2.9], "RPBE": [-8.3, -4.7, -2.2], "range": [3.1, 2.5, 2.1], "range_without_RPBE": [2.1, 1.7, 1.4]}}, "from_the_gas": {"about": "Of an ideal gas that is trapped at every collision, and then either leaves or takes this step, on 15 sites a nm².", "collisions_per_site_and_s_at_10_Pa": [6300.0, 5700.0, 5300.0], "log10_chance_per_collision": {"rev-vdW-DF2": [-3.3, -3.6, -3.8], "r²SCAN+rVV10": [-3.8, -4.0, -4.1], "optB88-vdW": [-2.6, -3.0, -3.3], "RPBE": [-16.3, -14.3, -12.9], "range": [13.7, 11.3, 9.6], "range_without_RPBE": [1.2, 1.0, 0.8]}}}, "in_rev-vdW-DF2": {"apart": {"SiCl3OCH3*": "no bond to the slab", "SiCl2OCH3*": "O to 1 Zr; Si to 1 Si and 1 Zr", "Cl*": "Cl to 1 Si and 1 Zr"}, "along_the_path": {"before": {"eV_against_the_top_on_the_structures_mesh": -0.14, "parting_Si6–Cl8_Å": 2.04, "bonded": "no bond to the slab"}, "top": {"eV_against_the_top_on_the_structures_mesh": 0.0, "parting_Si6–Cl8_Å": 2.11, "bonded": "O to 1 Zr; Cl to 1 Zr"}, "after": {"eV_against_the_top_on_the_structures_mesh": -1.32, "parting_Si6–Cl8_Å": 3.89, "bonded": "O to 1 Zr; Si to 1 Si and 1 Zr; Cl to 1 Si and 1 Zr"}}, "at_the_top": {"bonds_to_the_slab_Å": {"O5–Zr(s)": [2.49], "Cl8–Zr(s)": [2.91]}, "own_bonds_Å": {"C1–H2": 1.1, "C1–H3": 1.1, "C1–H4": 1.1, "C1–O5": 1.47, "O5–Si6": 1.67, "Si6–Cl7": 2.07, "Si6–Cl8": 2.11, "Si6–Cl9": 2.08}, "bader_charge_e": -0.24, "bader_charges_e": {"C1": 0.4, "H2": 0.05, "H3": 0.04, "H4": 0.04, "O5": -1.38, "Si6": 2.81, "Cl7": -0.72, "Cl8": -0.75, "Cl9": -0.72}, "work_function_eV": {"clean": 4.95, "with_it": 4.63}, "d_band_centre_of_the_bonded_atoms_when_clean_eV": 1.31, "largest_move_of_a_slab_atom_Å": 0.17, "wavenumbers_cm-1": "61i 38 43 53 85 92 110 139 161 200 203 238 257 310 419 498 536 714 928 1114 1140 1411 1420 1427 2954 3042 3058", "structure_Å": "C1 0.00 0.00 2.26; H2 0.99 -0.27 2.64; H3 -0.74 0.05 3.07; H4 -0.33 -0.72 1.50; O5 0.08 1.30 1.58; Si6 0.32 2.71 2.44; Cl7 -1.37 3.71 3.08; Cl8 1.98 3.89 1.88; Cl9 1.09 2.05 4.26; Zr(s) -0.20 1.28 -0.90; Zr(s) 1.87 4.35 -0.99"}}, "notes": ["SiCl3OCH3* is taken as it lands from the gas, with no full bond from its Si to the slab. A form with one may be much lower, and may be the one in which it lands on another face.", "In RPBE the reactant lies above the free molecule at this structure, so that method's rates here mean little."], "run_times": ["a search for a fragment's poses with the learned potential PET-MAD (63 atoms): 756 s on 16 vCPUs (Intel Xeon).", "a search for a step's saddles with the learned potential PET-MAD (63 atoms): 1,139 s on 16 vCPUs (AMD EPYC).", "rev-vdW-DF2 search for a saddle and its ends in our DFT code, with the learned potential PET-MAD choosing the steps, 2 runs (63 atoms): 421 to 2,096 s each on 16 vCPUs (AMD EPYC).", "rev-vdW-DF2 relaxation of a slab in our DFT code (54 atoms): 18 s on 16 vCPUs (AMD EPYC).", "rev-vdW-DF2 single point on a slab in our DFT code, with a search for lower electronic states, 3 runs (54 to 63 atoms): 10 to 330 s each on 16 vCPUs (AMD EPYC, Intel Xeon).", "r²SCAN+rVV10 single point on a slab in our DFT code, with a search for lower electronic states, 2 runs (54 to 63 atoms): 63 to 227 s each on 16 vCPUs (AMD EPYC, Intel Xeon).", "optB88-vdW single point on a slab in our DFT code, with a search for lower electronic states, 2 runs (54 to 63 atoms): 34 to 75 s each on 16 vCPUs (AMD EPYC, Intel Xeon).", "RPBE single point on a slab in our DFT code, with a search for lower electronic states, 2 runs (54 to 63 atoms): 23 to 42 s each on 16 vCPUs (AMD EPYC, Intel Xeon).", "searches for saddles and their ends with a learned potential, and not DFT (63 atoms): 45 s on one shared H100.", "rev-vdW-DF2 force constants of an adsorbate by finite differences in our DFT code, 2 runs (63 atoms): 182 to 495 s each on 16 vCPUs (AMD EPYC, Intel Xeon)."]}